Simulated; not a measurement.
{"formula": "Cu2ZnAl", "space_group": "Pmm2", "property": "relaxed structure and formation energy", "method": {"name": "r²SCAN", "program": "dft", "known_error": "On alloys and other crystals with few anions or none in our tests, it missed measured formation enthalpies by 0.05 eV per atom and volumes by 1.5% on average. Its competing phases and elements may have used any of our builds. Put on one zero, their energies agreed within 0.13 meV per atom in nine of ten, but about one magnetic run in fifty ended in another state."}, "notes": ["A learned potential took the relaxation's first steps, and DFT finished it. No distortion of lower symmetry was looked for, except any that an order of spins or orbitals brings, so the crystal may be unstable against one.", "The hull is built from a list of measured and predicted phases of these elements, in the same method. Most of those were relaxed by a learned potential and then loosely by DFT, which in a few left the potential's cell as it was.", "In our tests the cohesive energies of 22 transition metals missed by 0.4 eV per atom on average, and a compound carries its elements' errors in proportion.", "The states at the Fermi level are averaged over about 0.1 eV.", "A label such as Cu1 counts that element's sites, in the structure's order.", "The formation energy is relative to fcc Cu, hcp Zn and fcc Al."], "caution": "Some of these results are doubtful; see the notes after them.", "values": {"formation_energy_eV_per_atom": -0.178, "energy_above_hull_meV_per_atom": 13, "cohesive_energy_eV_per_atom": 3.39, "band_gap_eV": 0.0, "states_at_fermi_level_per_eV_per_atom": 0.22, "unenhanced_sommerfeld_coefficient_mJ_per_K2_per_mol_of_atoms": 0.53, "density_g_per_cm3": 7.17, "volume_Å3_per_atom": 12.71, "magnetic_order": "none", "dimensions_of_bonding": 3, "is_polar": true, "nearest_neighbours_Å": {"Cu–Al": 2.56, "Cu–Zn": 2.57}, "neighbours": {"Cu1": "4 Al at 2.57 Å, 4 Zn (2 at 2.57 and 2 at 2.64 Å) and 4 Cu (2 at 2.65 and 2 at 2.72 Å) [anticuboctahedron]", "Cu2": "4 Al (2 at 2.56 and 2 at 2.65 Å), 4 Zn at 2.57 Å and 4 Cu (2 at 2.65 and 2 at 2.72 Å) [anticuboctahedron]", "Zn": "8 Cu (6 at 2.57 and 2 at 2.64 Å), 2 Al at 2.70 Å and 2 Zn at 2.72 Å [anticuboctahedron]", "Al": "8 Cu (2 at 2.56, 4 at 2.57 and 2 at 2.65 Å), 2 Zn at 2.70 Å and 2 Al at 2.72 Å [anticuboctahedron]"}, "lowest_mixture_of_other_formulas": [{"formula": "Cu5Zn8", "space_group": "I-43m", "share_of_atoms": 0.406, "formation_energy_eV_per_atom": -0.126, "structure_is_from": "the Materials Project"}, {"formula": "CuAl", "space_group": "C2/m", "share_of_atoms": 0.35, "formation_energy_eV_per_atom": -0.238, "structure_is_from": "the Materials Project"}, {"formula": "Cu9Al4", "space_group": "P-43m", "share_of_atoms": 0.244, "formation_energy_eV_per_atom": -0.23, "structure_is_from": "the Materials Project"}], "energy_above_that_mixture_meV_per_atom": 13}, "structure": {"cell": {"a": 2.724, "b": 4.205, "c": 4.439}, "sites": [["Cu", "1a", 0, 0, 0], ["Cu", "1b", 0, 0.5, 0.3632], ["Zn", "1c", 0.5, 0, 0.491], ["Al", "1d", 0.5, 0.5, 0.8742]], "relaxed_in": "r²SCAN", "before_relaxation": {"source": "a calculated one from the Alexandria database", "space_group": "Pmm2", "cell": {"a": 2.76, "b": 4.222, "c": 4.539}, "sites": [["Cu", "1a", 0, 0, 0], ["Cu", "1b", 0, 0.5, 0.3585], ["Zn", "1c", 0.5, 0, 0.4906], ["Al", "1d", 0.5, 0.5, 0.8707]]}}, "notes_on_the_results": {"notes": ["Another structure of this formula, one from the Materials Project in space group Fm-3m, lies 1 meV per atom below the crystal, which counts as a tie, and has nearly the same volume.", "No lower state came from starting with parallel spins."]}, "run_times": {"relaxation_and_ground_state": ["The learned potential PET-MAD, first guess at the structure, which DFT may not use (4 atoms): 12 s on 4 vCPUs (AMD EPYC).", "r²SCAN single point, 4 runs (4 atoms): from 6 s (616 k-points, light settings) to 12 s (616 k-points, spin-polarised, light settings) on 4 vCPUs (AMD EPYC), summing to 37 s.", "r²SCAN relaxation (4 atoms, 756 k-points, 6 steps): 12 s on 4 vCPUs (AMD EPYC).", "r²SCAN relaxation (4 atoms, 4,114 k-points, 4 steps): 17 s on 16 vCPUs (AMD EPYC).", "r²SCAN single point with band energies (4 atoms, 840 k-points, bands at 624 k-points): 18 s on 4 vCPUs (AMD EPYC).", "Together these used 9.8 vCPU-minutes."]}}